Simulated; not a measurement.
{"material": "A free film of tetragonal (P4₂/nmc) ZrO2 with (101) faces, 6 layers of cations thick, at its crystal's own lattice, with 2 × (H2O taken up) on each face of the cell, doped with 1 × (1 Si for Zr) in the cell", "series": ["A free film of tetragonal (P4₂/nmc) ZrO2 with (101) faces, 6 layers of cations thick, at its crystal's own lattice, with both faces ended alike, doped with 1 × (1 Si for Zr) in the cell. What changes is the ending.", "A free film of a compound in the phase tetragonal (P4₂/nmc) with (101) faces, 6 layers of cations thick, at its crystal's own lattice, with 2 × (H2O taken up) on each face of the cell, doped with 1 × (1 Si for the host's cation) in the cell. What changes is the compound.", "A free film of ZrO2, 6 layers of cations thick, with 4 in each, at its crystal's own lattice, with 2 × (H2O taken up) on each face of the cell, doped with 1 × (1 Si for Zr) in the cell. What changes is the phase and its face.", "A free film of tetragonal (P4₂/nmc) ZrO2 with (101) faces, 6 layers of cations thick, at its crystal's own lattice, with 2 × (H2O taken up) on each face of the cell, doped with 1 × (a dopant's neutral group) in the cell. What changes is the dopant."], "method": "Plane-wave PAW DFT in VASP 6.6.1, with static nuclei and a 600 eV cutoff, on a neutral periodic film of Zr23SiO52H8 with 14 Å of vacuum and a dipole correction. It was cut from the crystal's r²SCAN+rVV10 structure (indexed on a cell of 3.595, 3.595 and 5.204 Å at 90.0°, 90.0° and 90.0°), with a face of 7.189 × 7.275 Å at 60.4°. Energies are on a 1×2 k-mesh that is shifted off Γ. Levels are on a 2×2 one with Γ, which can miss a band's edge, and so are HSE06's energies, as differences from r²SCAN+rVV10's. One-shot HSE06 is HSE06's energy and levels on r²SCAN+rVV10's orbitals, without self-consistency. There is no vibrational energy, substrate or electrode. The cell has 24 cation sites, 4 in each layer, so the dopants aren't dilute. At each depth the learned potential PET-MAD, with an electrostatic term of ours, searched their sites and surroundings, from the undoped film's r²SCAN+rVV10 structure. The dopants stay in the named layers of cations, or for an anion beside them, and anything that only balances their charge may lie about a layer further. The middle is only 2 layers under a face's, so it isn't the bulk. It is both central layers, which dopants may share, so the sign of the vacuum's step there can depend on which the search took. The faces' water and hydroxyls start as in the undoped film. Their protons may move, and their O may be replaced or taken, but they weren't otherwise searched again. A vacancy is the undoped film's site that ends empty, so one at an adsorbed water's or hydroxyl's place means that this has filled the vacancy in the lattice. r²SCAN+rVV10 relaxed the lowest few, with every atom free and steps from PET-MAD, and the other functionals' values are single points on the lowest that keeps the phase, or failing that the lowest. For the solution energy the undoped film takes up 1 cation of α-cristobalite and gives off 1 cation of monoclinic ZrO2. By our own mark, a doped film keeps its phase if the bonds of the half of its cations that lie furthest from the dopants are, as vectors, within 0.16 Å of the undoped film's on average.", "known_errors": ["r²SCAN+rVV10's segregation energies, against 4 estimated from annealed surfaces (Y in ZrO2 and Al2O3, Ca in MgO and Mg in Al2O3): 143% off on average (our mark is 50%), and 3 are too large in size; 4 of 4 have the right sign. This missed our marks. Their trends across dopants, and the solution energies, are unchecked.", "The crystals' ionisation energies in HSE06, one-shot or self-consistent, against 9 from photoemission on oxides and GaN: 7% off on average (our mark is 10%), and 3 are too large in size; the changes between them are 71% off (mark 50%), and 24 of 27 go the right way. This missed our marks.", "A search with twice the effort, from another seed, found a lower form, by over 0.05 eV a cell, in 3 of 35 of the dopants' depths that keep their phase. The largest gain was 1.05 eV a cell, or 70% of their mean solution energy.", "With hydrogen on the faces, the levels depend on which of several nearly tied arrangements is lowest. In 33 of our first 94 watered films with several forms, those within 0.1 eV of each other differed by over 0.5 eV in the vacuum's step, and by up to 1.9 eV, or 30% of an ionisation energy.", "In PBEsol, Quantum ESPRESSO's energies for each area differ from VASP's by 1.1% on average, in 82 of our bare films.", "On average over the 319 of our bare ZrO2 films that had both, one-shot HSE06 differs from self-consistent HSE06 by 0.2% in the energy for each area, +0.05 eV (+0.6%) in the ionisation energy and +0.12 eV (+2.4%) in the gap.", "A dopant's own empty level may be further off. One-shot gaps are wider than self-consistent ones by 10% in TiO2, 32% in CeO2, and within 5% of them in our other compounds that had both.", "A doped film often has several nearly tied forms, and which is lowest can change the vacuum's step by 1 eV, or as much as its whole size."], "thickness_at_the_crystal's_density_nm": 1.77, "segregation_energy_eV_per_Si": {"about": "The film's energy with the dopants there, over that with them in its middle.", "in the top layer": {"r²SCAN+rVV10": -0.677, "r²SCAN": -0.637, "PBEsol": -0.753, "LDA": -0.941, "one-shot HSE06": -0.744, "methods_agree_on_the_sign": "yes"}, "in the second layer": {"r²SCAN+rVV10": -0.453, "r²SCAN": -0.421, "PBEsol": -0.6, "LDA": -0.799, "one-shot HSE06": -0.527, "methods_agree_on_the_sign": "yes"}}, "about_the_edges": "Against the vacuum beside each face. The film's own edges are its last filled and first empty levels, wherever in the film they lie.", "the_undoped_film's_own_edges_eV": {"r²SCAN+rVV10": {"top": {"ionisation_energy": 6.88, "electron_affinity": 2.27}, "bottom": {"ionisation_energy": 6.88, "electron_affinity": 2.27}, "gap": 4.61}, "one-shot HSE06": {"top": {"ionisation_energy": 7.69, "electron_affinity": 1.78}, "bottom": {"ionisation_energy": 7.69, "electron_affinity": 1.78}, "gap": 5.9}}, "about_the_sites": "Coordinations are Hoppe's effective ones, with their weighted bond lengths, and charges are Bader's.", "with_the_dopants": {"in the top layer": {"search": "PET-MAD relaxed 417 starts, of which 1 left the phase, and r²SCAN+rVV10 relaxed 3. Of PET-MAD's starts, 5 came from the forms that like dopants or hosts take. The others ended +0.00 and +0.00 eV from this one.", "r²SCAN+rVV10_change_in_the_bonds_far_from_them_A": 0.02, "that_change_in_each_layer_from_the_top_A": [0.51, 0.2, 0.06, 0.02, 0.02, 0.03], "solution_energy_eV_per_Si": {"r²SCAN+rVV10": 0.348, "r²SCAN": 0.507, "PBEsol": 0.18, "LDA": -0.152, "one-shot HSE06": 0.53, "methods_agree_on_the_sign": "no"}, "change_from_the_undoped_film_in_the_top's_vacuum_over_the_bottom's_eV": {"r²SCAN+rVV10": 0.09, "r²SCAN": 0.09, "PBEsol": 0.07, "LDA": 0.07}, "the_film's_own_edges_eV": {"r²SCAN+rVV10": {"top": {"ionisation_energy": 6.62, "electron_affinity": 2.36}, "bottom": {"ionisation_energy": 6.54, "electron_affinity": 2.27}, "gap": 4.26}, "one-shot HSE06": {"top": {"ionisation_energy": 7.4, "electron_affinity": 1.87}, "bottom": {"ionisation_energy": 7.31, "electron_affinity": 1.78}, "gap": 5.53}}, "r²SCAN+rVV10_sites": [{"what": "Si", "depth_under_the_top_layer_A": 0.05, "coordination": 4.0, "bond_A": 1.666, "bader_charge_e": 3.21}]}, "in the second layer": {"search": "PET-MAD relaxed 432 starts, of which 0 left the phase, and r²SCAN+rVV10 relaxed 4. Of PET-MAD's starts, 10 came from the forms that like dopants or hosts take. The others ended +0.06, +0.07 and +0.18 eV from this one.", "r²SCAN+rVV10_change_in_the_bonds_far_from_them_A": 0.04, "that_change_in_each_layer_from_the_top_A": [0.54, 0.34, 0.18, 0.06, 0.02, 0.02], "solution_energy_eV_per_Si": {"r²SCAN+rVV10": 0.571, "r²SCAN": 0.723, "PBEsol": 0.333, "LDA": -0.01, "one-shot HSE06": 0.747, "methods_agree_on_the_sign": "too close to tell"}, "change_from_the_undoped_film_in_the_top's_vacuum_over_the_bottom's_eV": {"r²SCAN+rVV10": 0.3, "r²SCAN": 0.3, "PBEsol": 0.28, "LDA": 0.29}, "the_film's_own_edges_eV": {"r²SCAN+rVV10": {"top": {"ionisation_energy": 7.11, "electron_affinity": 2.55}, "bottom": {"ionisation_energy": 6.81, "electron_affinity": 2.25}, "gap": 4.56}, "one-shot HSE06": {"top": {"ionisation_energy": 7.87, "electron_affinity": 2.05}, "bottom": {"ionisation_energy": 7.57, "electron_affinity": 1.76}, "gap": 5.82}}, "r²SCAN+rVV10_sites": [{"what": "Si", "depth_under_the_top_layer_A": 2.95, "coordination": 4.0, "bond_A": 1.678, "bader_charge_e": 3.2}]}, "in the middle": {"search": "PET-MAD relaxed 179 starts, of which 4 left the phase, and r²SCAN+rVV10 relaxed 2. Of PET-MAD's starts, 5 came from the forms that like dopants or hosts take. The others ended +0.40 eV from this one.", "r²SCAN+rVV10_change_in_the_bonds_far_from_them_A": 0.05, "that_change_in_each_layer_from_the_top_A": [0.07, 0.07, 0.17, 0.29, 0.16, 0.02], "solution_energy_eV_per_Si": {"r²SCAN+rVV10": 1.024, "r²SCAN": 1.144, "PBEsol": 0.933, "LDA": 0.789, "one-shot HSE06": 1.274, "methods_agree_on_the_sign": "yes"}, "change_from_the_undoped_film_in_the_top's_vacuum_over_the_bottom's_eV": {"r²SCAN+rVV10": 0.0, "r²SCAN": 0.0, "PBEsol": 0.0, "LDA": 0.0}, "the_film's_own_edges_eV": {"r²SCAN+rVV10": {"top": {"ionisation_energy": 6.85, "electron_affinity": 2.25}, "bottom": {"ionisation_energy": 6.85, "electron_affinity": 2.26}, "gap": 4.59}, "one-shot HSE06": {"top": {"ionisation_energy": 7.6, "electron_affinity": 1.76}, "bottom": {"ionisation_energy": 7.6, "electron_affinity": 1.76}, "gap": 5.84}}, "r²SCAN+rVV10_sites": [{"what": "Si", "depth_under_the_top_layer_A": 8.91, "coordination": 4.0, "bond_A": 1.688, "bader_charge_e": 3.2}]}}, "r²SCAN+rVV10_structure_with_the_dopants_in_the_top_layer": {"cell_A": [[7.189, 0.0, 0.0], [3.595, 6.325, 0.0], [0.0, 0.0, 34.1]], "fractional_positions": {"H": "0.0512 0.0609 0.7940; 0.4713 0.1848 0.7910; 0.1229 0.3023 0.7691; 0.1682 0.7934 0.7555; 0.4956 0.0214 0.2245; 0.9793 0.0215 0.2245; 0.5647 0.3669 0.2063; 0.0583 0.3798 0.2060", "O": "0.3967 0.1393 0.7736; 0.0054 0.0028 0.7734; 0.9888 0.3712 0.7540; 0.2235 0.6778 0.7348; 0.5874 0.7261 0.7260; 0.5901 0.3400 0.7253; 0.7939 0.9333 0.7090; 0.2299 0.0203 0.6966; 0.2460 0.3810 0.6912; 0.8484 0.4045 0.6855; 0.4218 0.6229 0.6651; 0.9374 0.6446 0.6512; 0.4832 0.0601 0.6492; 0.9491 0.0694 0.6477; 0.1115 0.2801 0.6139; 0.5919 0.3066 0.6116; 0.6135 0.7271 0.6052; 0.1613 0.7260 0.6049; 0.2688 0.9605 0.5692; 0.7726 0.9540 0.5692; 0.8083 0.3887 0.5609; 0.2985 0.3929 0.5600; 0.4427 0.6148 0.5266; 0.9355 0.6244 0.5259; 0.4765 0.0504 0.5175; 0.9720 0.0494 0.5174; 0.6067 0.2825 0.4826; 0.1094 0.2803 0.4826; 0.1453 0.7104 0.4738; 0.6409 0.7121 0.4737; 0.7783 0.9413 0.4398; 0.2771 0.9426 0.4391; 0.8128 0.3701 0.4305; 0.3143 0.3702 0.4303; 0.9456 0.6052 0.3960; 0.4465 0.6046 0.3954; 0.4852 0.0295 0.3864; 0.9821 0.0300 0.3863; 0.1184 0.2599 0.3542; 0.6169 0.2628 0.3522; 0.1541 0.6871 0.3432; 0.6554 0.6869 0.3432; 0.2849 0.9269 0.3076; 0.7861 0.9245 0.3075; 0.3241 0.3432 0.2969; 0.8291 0.3431 0.2969; 0.4586 0.5788 0.2650; 0.9573 0.5816 0.2637; 0.4994 0.9885 0.2521; 0.0086 0.9884 0.2521; 0.6333 0.2301 0.2185; 0.1292 0.2384 0.2162", "Zr": "0.9249 0.1388 0.7184; 0.4606 0.0859 0.7160; 0.9414 0.6000 0.7121; 0.2797 0.4288 0.6330; 0.2774 0.9330 0.6330; 0.7890 0.4254 0.6280; 0.7824 0.9359 0.6277; 0.1264 0.7514 0.5442; 0.6191 0.7538 0.5440; 0.6168 0.2597 0.5430; 0.1253 0.2505 0.5430; 0.9621 0.0733 0.4573; 0.4619 0.0737 0.4569; 0.9591 0.5790 0.4566; 0.4600 0.5776 0.4554; 0.8037 0.3892 0.3706; 0.3035 0.3894 0.3705; 0.7993 0.8989 0.3682; 0.2972 0.9026 0.3680; 0.6486 0.6994 0.2845; 0.1478 0.6996 0.2845; 0.6386 0.2193 0.2775; 0.1397 0.2170 0.2748", "Si": "0.4643 0.5930 0.7136"}}, "run_times": ["a crystal's r²SCAN+rVV10 relaxation in VASP, with steps from PET-MAD, 2 runs (12 atoms): 274 to 305 s each on 16 vCPUs (AMD EPYC).", "a search of the faces with the learned potential PET-MAD, 4 runs (72 to 84 atoms): 197 to 737 s each on 16 vCPUs (AMD EPYC, Intel Xeon).", "a film's r²SCAN+rVV10 relaxation in VASP, with steps from PET-MAD, 19 runs (72 to 84 atoms): 611 to 2,433 s each on 16 vCPUs (AMD EPYC).", "a search of the dopants' sites with the learned potential PET-MAD, 10 runs (84 atoms): 212 to 859 s each on 32 vCPUs (AMD EPYC, Intel Xeon).", "a search of the dopants' sites with the learned potential PET-MAD, 8 runs (84 atoms): 33 to 156 s each on 8 vCPUs (AMD EPYC, Intel Xeon).", "a film's single points in VASP, in r²SCAN+rVV10, r²SCAN, PBEsol and the LDA, with Bader's charges by critic2, 4 runs (84 atoms): 1,709 to 2,261 s each on 16 vCPUs (AMD EPYC).", "a film's one-shot HSE06 single point in VASP, after one in r²SCAN+rVV10, 4 runs (84 atoms): 1,433 to 2,853 s each on 32 vCPUs (AMD EPYC, Intel Xeon).", "a crystal's single points in VASP, in r²SCAN+rVV10, r²SCAN, PBEsol and the LDA, with Bader's charges by critic2, 2 runs (12 atoms): 203 to 263 s each on 8 vCPUs (AMD EPYC).", "a crystal's one-shot HSE06 single point in VASP, after one in r²SCAN+rVV10, 3 runs (12 atoms): 104 to 312 s each on 8 vCPUs (AMD EPYC).", "a crystal's r²SCAN+rVV10 relaxation in VASP, with steps from PET-MAD (12 atoms): 447 s on 8 vCPUs (AMD EPYC).", "a crystal's single points in VASP, in r²SCAN+rVV10, r²SCAN, PBEsol and the LDA, with Bader's charges by critic2 (12 atoms): 179 s on 16 vCPUs (AMD EPYC)."]}